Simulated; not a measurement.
{"formula": "Sr2FeSnO6", "space_group": "P4/mmm", "property": "electric field gradients and quadrupole couplings", "method": {"name": "r²SCAN+U (U = 2.5 eV on Fe)", "program": "dft", "known_error": "In our tests on 74 crystals, none a known magnet or with a U, 83 quadrupole couplings lay typically 10% from the measured ones, but small ones can be far off, and in four salts with nearly degenerate d orbitals Fe's Mössbauer splittings were mostly 1.6 to 3 times too large."}, "notes": ["The gradients are for atoms at rest. Vzz is the tensor's principal value of largest size. A coupling is the size of eQVzz/h, for the isotope's tabulated quadrupole moment Q (Stone, IAEA, INDC(NDS)-0833, 2021). A site's number counts its element's sites in the structure's order.", "Spin–orbit coupling is left out, which can move the gradients at and beside Sn. In our tests it moved some heavy elements' by next to nothing, and Bi's in Bi₂Se₃ by over half.", "The gradients are those of the magnetic state, whose order, uneven filling of the orbitals or slight distortion can give a site a gradient or an asymmetry that the structure's symmetry forbids. Where it makes a site's atoms differ, the largest is given. An NQR line leaves out the hyperfine field of that order, which would split it.", "The remaining notes are on the crystal's structure and ground state.", "r²SCAN+U can choose the wrong magnetic order, or give one to a crystal that really has none."], "caution": "Some of these results are doubtful; see the notes after them.", "values": {"sites": {"Sr": {"Vzz_1e21_V_per_m2": 1.58, "asymmetry": 0.98, "isotope": "87Sr", "quadrupole_coupling_size_MHz": 11.7, "highest_NQR_line_MHz": 1.79}, "Fe": {"Vzz_1e21_V_per_m2": 4.06, "asymmetry": 0.0}, "Sn": {"Vzz_1e21_V_per_m2": -2.88, "asymmetry": 0.0}, "O1": {"Vzz_1e21_V_per_m2": 14.7, "asymmetry": 0.0, "Vzz_axis": "along c (towards a neighbouring Fe)", "isotope": "17O", "quadrupole_coupling_size_MHz": 9.1, "highest_NQR_line_MHz": 2.73}, "O2": {"Vzz_1e21_V_per_m2": 8.8, "asymmetry": 0.0, "Vzz_axis": "along c (towards a neighbouring Sn)", "isotope": "17O", "quadrupole_coupling_size_MHz": 5.44, "highest_NQR_line_MHz": 1.63}, "O3": {"Vzz_1e21_V_per_m2": 10.8, "asymmetry": 0.04, "Vzz_axis": "at right angles to c (along its bonds to Fe and Sn)", "isotope": "17O", "quadrupole_coupling_size_MHz": 6.71, "highest_NQR_line_MHz": 2.01}}}, "structure": {"cell": {"a": 5.595, "c": 3.982}, "sites": [["Sr", "2e", 0, 0.5, 0.5], ["Fe", "1a", 0, 0, 0], ["Sn", "1c", 0.5, 0.5, 0], ["O", "1b", 0, 0, 0.5], ["O", "1d", 0.5, 0.5, 0.5], ["O", "4j", 0.2433, 0.2433, 0]], "relaxed_in": "r²SCAN+U (U = 2.5 eV on Fe)", "starting_structure": "a calculated one from the Alexandria database"}, "ground_state": {"method": "r²SCAN+U", "program": "dft", "energy_above_hull_meV_per_atom": 60, "magnetic_order": "ferromagnetic"}, "notes_on_the_results": {"notes": ["By Löwdin's projections, O1's p orbital along the axis of Vzz holds 1.43 electrons, and the two across it 1.78 each on average; O2's p orbital along the axis of Vzz holds 1.55 electrons, and the two across it 1.78 each on average; O3's p orbital along the axis of Vzz holds 1.52 electrons, and the two across it 1.77 each on average. These counts move charge from anions to cations, so they compare only between sites with like neighbours, and to about 0.03 electron. In our tests such counts followed large changes of a gradient, but not always those of about 10%.", "At Sr, Fe and Sn, a coarser mesh of k-points may change the gradient by up to a quarter, or by 0.04 × 10²¹ V/m² where it is small.", "Where the asymmetry is near 1, Vzz's sign and axis say little.", "The remaining notes are on the crystal's structure and ground state.", "Another structure of this formula, one from the Materials Project in space group Cmmm, lies 19 meV per atom below the crystal.", "The Fe ions lie on a symmetry axis and, by a rough count from the net moment, may have their d level partly filled, and no run started from a Jahn–Teller distortion that alternates from ion to ion. So r²SCAN+U could have missed a gap that needs such a distortion, or an order of the orbitals or charges.", "The electrons with a U may settle in several states, and this is the lowest that a search found in this cell.", "The crystal comes out as a metal with its U, which suits insulators: a U favours moments, and an order of charges or orbitals that would open a gap can be missed."]}, "run_times": {"this_property": ["r²SCAN+U single point with electric field gradients, 2 runs (10 atoms, spin-polarised): 31 s (1,408 k-points) and 32 s (3,146 k-points) on 16 vCPUs (AMD EPYC).", "r²SCAN+U single point (10 atoms, 896 k-points, spin-polarised): 19 s on 16 vCPUs (AMD EPYC).", "Together these used 22 vCPU-minutes."]}}